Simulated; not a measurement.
{"fragment": "HCOO", "formula": "CHO2", "covered_by": "CO*, 10 in the cell, or 9.0 a nm²", "face": "Mo(321)", "about": "Part of a network of reactions for the thermal atomic layer deposition of Mo on itself. The slab was cut from the crystal at rev-vdW-DF2's lattice (a = 3.149 Å), and is 8.2 Å thick, with its lowest 45% of atoms held. It has narrow (110) terraces, between close-packed steps. In rev-vdW-DF2's tests of this slab with Cl, CO and an adatom, a finer k-mesh than the energies' moved an energy of adsorption by up to 0.02 eV (0.9%), a wider cell (where the site was the same) by 0.010 eV (0.5%), and more held layers by 0.007 eV (0.4%), where the percentages are of those energies' mean size.", "method": "Plane-wave PAW DFT in our DFT code. rev-vdW-DF2 made the structures and vibrations, from starts that learned potentials proposed, and r²SCAN+rVV10, optB88-vdW and RPBE are single points on those structures. optB88-vdW is close kin to rev-vdW-DF2, so their agreement shows little. RPBE has no dispersion, so it binds large fragments too weakly, to the slab and to each other. A star marks what is adsorbed. Energies are electronic, with no zero-point energy unless they say so. PET-MAD ran with D3 dispersion. The slab is Mo66, with its lowest 30 atoms held, in a cell of 1.11 nm² by 25 Å, with a dipole correction. Its k-mesh is 2×2 shifted for structures and 3×3 for energies, which are extrapolated from a Gaussian smearing of 0.2 eV. Each energy had a search for lower electronic states. rev-vdW-DF2's also tested for a magnet, and the other methods have spin only where it found one. In a bond or a structure the slab's atoms are marked (s) and the layer's (l), and z is from the slab's highest atom under the layer alone. Atoms count as bonded within 1.22 times the sum of their covalent radii plus 0.1 Å, and hollows of different stacking aren't told apart. Wavenumbers are with the slab held still, so by the reduced mass the stretch of a bond to one of its atoms is too low, by up to about half where that atom is much the lighter. The layer is held still too, so the stretch of a heavy atom's bond to one of its light atoms can be several times too low. The layer's copies are spectators, and whatever the equation names is added to them. Every structure has that same count, which stay whole on the slab but are arranged anew, and its energy is taken against the layer alone, as its own search arranged it, which needn't be the lowest way. What is added can squeeze the spectators into the rest of a small cell, which can cost more than on a wide face at this coverage. Only a metal atom that is added, bare or in a complex, may bond to spectators, and not if one of its ligands is their like. Any other bond to one counts as another species, and so as another step. Whether such a layer would form, or last at a process's temperature, isn't tested here.", "the_layer_alone_in_rev-vdW-DF2": {"copies_by_their_bonds": {"C to 4 Mo; O to 1 Mo": 3, "C to 3 Mo; O to 2 Mo": 2, "C to 1 Mo": 2, "C to 2 Mo; O to 1 Mo": 1, "C to 3 Mo": 1, "C to 3 Mo; O to 1 Mo": 1}}, "known_errors": ["Against 9 binding energies of H, O and small molecules on Ru, Rh and Ir, derived from measurements, the mean absolute error was 0.33 eV (29% of the mean size) in rev-vdW-DF2, 0.49 (43%) in r²SCAN+rVV10, 0.33 (29%) in optB88-vdW and 0.29 (25%) in RPBE. In rev-vdW-DF2, all of them were too strong. RPBE's error is mostly that of NH₃ and two alkanes, which it binds too weakly or not at all. In rev-vdW-DF2, 7 differences between them of over 0.2 eV (0.61 on average) were 25% off, and 100% had the right sign. So rev-vdW-DF2 missed our pass mark (0.2 eV and 25%, with differences under 50% off and 85% right in sign). Trends between faces are barely tested. No measured case had a halogen, a precursor or a large ligand, or was on Mo or a compound.", "That check is of clean faces. Among spectators only two values were checked, water's binding among O on Ru and CO's barrier to burning among O on Rh (with 0.44 of a layer, against the measured 0.5), and the mean absolute error was 0.18 eV (20% of the mean size) in rev-vdW-DF2, 0.33 (37%) in r²SCAN+rVV10, 0.18 (21%) in optB88-vdW and 0.27 (30%) in RPBE. These are too few for a pass.", "A lower arrangement may exist. A fragment that is no step's reactant has seldom had such a start.", "Of 161 random states and tops on covered faces, a search twice as long from another seed found one lower by over 0.1 eV for 29 (18%), by 1.12 eV at most, and only a higher one for 25. It found one for 1 of the 2 that had none.", "In 14 random cases with no spin in the narrower cells, VASP's r²SCAN+rVV10 gave the saddles' heights over their two ends within 0.008 eV of this program's on average (1.0% of their mean size), and 0.04 eV at worst."], "search": "The learned potential PET-MAD relaxed 68 starts, and then 32 changes to the lowest. Some were set aside, as it bonded to a spectator (4 starts); it broke up (1 start). Another learned potential relaxed the lowest again. DFT relaxed 5 of the proposed structures.", "reaction": "2 H2O(g) + CH4(g) → HCOO* + 3.5 H2(g)", "its_energy_eV": {"covered": {"rev-vdW-DF2": 0.3, "r²SCAN+rVV10": 0.4, "optB88-vdW": 0.09, "RPBE": 1.43, "range": "1.34 eV, 241% of their mean size (0.31 eV without RPBE)", "signs": "agree"}, "clean": {"rev-vdW-DF2": -0.43, "r²SCAN+rVV10": -0.39, "optB88-vdW": -0.59, "RPBE": 0.28}}, "rise_from_the_clean_face_eV": {"rev-vdW-DF2": 0.73, "r²SCAN+rVV10": 0.79, "optB88-vdW": 0.68, "RPBE": 1.15, "range": "0.47 eV, 56% of their mean size (0.11 eV without RPBE)", "signs": "agree"}, "in_rev-vdW-DF2": {"bonded": "O to 1 Mo; O to 2 Mo", "bonded_on_the_clean_face": "O to 1 Mo (×2)", "bonds_to_the_slab_Å": {"O1–Mo(s)": [2.15], "O4–Mo(s)": [2.2, 2.38]}, "own_bonds_Å": {"O1–C2": 1.25, "C2–H3": 1.1, "C2–O4": 1.3}, "bader_charge_e": -0.61, "bader_charges_e": {"O1": -1.15, "C2": 1.56, "H3": 0.13, "O4": -1.15}, "work_function_eV": {"the_layer_alone": 5.98, "with_it": 5.65}, "wavenumbers_cm-1": "145 164 191 251 315 326 732 973 1236 1318 1483 3006", "to_the_nearest_spectators_Å": ["O4–O(l) 2.79", "C2–O(l) 2.86", "O4–O(l) 2.95"], "structure_Å": "O1 0.00 0.00 1.12; C2 0.80 0.54 1.92; H3 0.79 0.22 2.97; O4 1.65 1.45 1.58; Mo(s) 0.25 0.17 -1.01; Mo(s) 1.34 2.66 -0.24; Mo(s) 3.29 0.87 -0.04; O(l) 2.29 4.12 1.06; O(l) -1.01 2.70 2.37; O(l) 4.46 2.19 1.11"}, "run_times": ["a search for a fragment's layers with the learned potential PET-MAD (110 atoms): 4,876 s on 16 vCPUs (AMD EPYC).", "anneals by molecular dynamics, and relaxations with a learned potential, and not DFT (86 atoms): 76 s on one shared H100.", "relaxations with a learned potential, and not DFT, 2 runs (86 to 90 atoms): 1 to 2 s each on one shared H100.", "rev-vdW-DF2 relaxation of a slab in our DFT code, 10 runs (86 to 90 atoms): 108 to 519 s each on 16 vCPUs (AMD EPYC, Intel Xeon).", "rev-vdW-DF2 single point on a slab in our DFT code, with a search for lower electronic states, 3 runs (86 to 90 atoms): 34 to 1,398 s each on 16 vCPUs (AMD EPYC, Intel Xeon).", "a search for a fragment's poses with the learned potential PET-MAD (70 atoms): 503 s on 16 vCPUs (AMD EPYC).", "a search for a fragment's poses among spectators with the learned potential PET-MAD (90 atoms): 541 s on 16 vCPUs (AMD EPYC).", "r²SCAN+rVV10 single point on a slab in our DFT code, with a search for lower electronic states, 2 runs (86 to 90 atoms): 175 to 206 s each on 16 vCPUs (AMD EPYC).", "optB88-vdW single point on a slab in our DFT code, with a search for lower electronic states, 2 runs (86 to 90 atoms): 81 to 91 s each on 16 vCPUs (AMD EPYC).", "RPBE single point on a slab in our DFT code, with a search for lower electronic states, 2 runs (86 to 90 atoms): 43 to 72 s each on 16 vCPUs (AMD EPYC).", "rev-vdW-DF2 force constants of an adsorbate by finite differences in our DFT code (90 atoms): 550 s on 16 vCPUs (Intel Xeon)."]}